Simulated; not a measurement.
{"formula": "TlAgTe2", "space_group": "I-4m2", "property": "relaxed structure and ground state", "method": {"name": "r²SCAN", "program": "dft", "spin_orbit_shift_from": {"band gap": "r²SCAN+SOC", "formation energy": "r²SCAN+SOC"}, "in_general": "The crystal is relaxed with density functional theory in a plane-wave PAW code, using r²SCAN, a meta-GGA functional, with spin. DFT starts from a learned potential's guess (PET-MAD or PET-OMat) where that lies near the starting structure, and from the starting structure too where the guess goes far. A few collinear magnetic orders are tried wherever a moment survives, and the relaxation keeps the starting symmetry unless such an order lowers it. All this is at 0 K, for perfectly ordered crystals, without zero-point energy, spin–orbit coupling, a Hubbard U or long-range dispersion forces."}, "caution": "Some of these results are doubtful; see the notes after them.", "structure": {"cell": {"a": 3.572, "c": 18.778}, "sites": [["Tl", "2a", 0, 0, 0], ["Ag", "2c", 0, 0.5, 0.25], ["Te", "4e", 0, 0, 0.3648]], "relaxed_in": "r²SCAN", "starting_structure": "a calculated one from the Materials Project", "before_relaxation": {"space_group": "I-4m2", "cell": {"a": 3.569, "c": 19.01}, "sites": [["Tl", "2a", 0, 0, 0], ["Ag", "2c", 0, 0.5, 0.25], ["Te", "4e", 0, 0, 0.3653]]}}, "values": {"volume_Å3_per_atom": 29.95, "density_g_per_cm3": 7.87, "formation_energy_eV_per_atom": -0.045, "cohesive_energy_eV_per_atom": 2.42, "band_gap_eV": 0.0, "formation_energy_with_spin_orbit_eV_per_atom": -0.022, "band_gap_with_spin_orbit_eV": 0.0, "magnetic_order": "none"}, "notes_on_the_results": {"notes": ["Relaxed TlAgTe₂: space group I-4m2, 4 atoms in the primitive cell, 29.95 Å³ per atom, 7.87 g/cm³", "Neighbours: Tl has 4 Tl at 3.57 Å and 8 Te at 3.58 Å [distorted TlTe₈ cube]. Ag has 4 Te at 2.80 Å and 4 Ag at 3.57 Å. Te has 2 Ag at 2.80 Å (79° apart) and 4 Tl at 3.58 Å.", "Formation energy: −0.045 eV per atom, from hcp Tl (space group P6_3/mmc), fcc Ag (space group Fm-3m) and trigonal Te (space group P3_121).", "Magnetism: no moments. No lower state came from starting with parallel spins.", "Band gap (r²SCAN): none, so it is a metal. The density of states at the Fermi level, averaged over about 0.1 eV, is 0.38 per eV per atom.", "In r²SCAN it is a metal with spin–orbit coupling and without it. The coupling lowers the density of states at the Fermi level by 0.04 per eV per atom, to 0.34.", "In r²SCAN the coupling raises the formation energy by 0.023 eV per atom, to −0.022."], "on_the_method": {"caveats": ["This structure dates from 1964 and is doubtful: its published cell changes greatly when it is relaxed."]}}, "run_times": {"this_calculation": ["The learned potential PET-MAD, first guess at the structure, which DFT may not use (4 atoms): 10 s on 4 vCPUs (AMD EPYC).", "r²SCAN single point, 4 runs (4 atoms): from 5 s (256 k-points, light settings) to 22 s (256 k-points, spin-polarised, light settings) on 4 vCPUs, summing to 51 s.", "r²SCAN relaxation (4 atoms, 324 k-points, 9 steps): 1.8 min on 4 vCPUs (Intel Xeon).", "r²SCAN relaxation (4 atoms, 2,048 k-points, 5 steps): 37 s on 16 vCPUs (AMD EPYC).", "r²SCAN single point with band energies (4 atoms, 512 k-points, bands at 184 k-points): 37 s on 4 vCPUs (Intel Xeon).", "r²SCAN single point with density of states (4 atoms, 1,152 k-points): 27 s on 4 vCPUs (Intel Xeon).", "r²SCAN+SOC single point with density of states (4 atoms, 1,152 k-points): 31 s on 16 vCPUs (AMD EPYC).", "Together these used 33 vCPU-minutes."]}}